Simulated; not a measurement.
{"formula": "Yb3Pd4Ge4", "space_group": "Immm", "property": "orbital make-up of the electronic states", "method": {"name": "r²SCAN, with Löwdin's projections of the states", "program": "our DFT code", "known_error": "In our tests on 61 crystals, our DFT code and VASP agreed within 0.05 eV on a centre and 1 point on a share nine times in ten, but another choice of orbitals often changes a share by 10 to 60% of itself, and typically moves a centre by 0.1 eV, or by 0.3 for an early metal's d and 0.7 for a metal's p."}, "notes": ["Our DFT code projects the states on free atoms' orbitals, made orthogonal by Löwdin's method, and our own script averages over energy, so counts and shares are approximate.", "A shell's centre is the mean energy of the middle 80% of its filled states, over all its element's atoms, and its marks are the means around their 10% and 90% points. Its count includes its share of the bonds, so a formally empty shell has one too.", "Energies are from the Fermi level, and states are counted down to −12 eV, or −17 for Yb 5d, Ge 4s and Ge 4p. A shell may have gaps between its marks, so its centre is a mean and needn't be a level. Weight in a distant band can pull a mark far out, and the centre too.", "Densities of states are of both spins, and are converged to about 5%, except beside narrow peaks and in dips. Those at the Fermi level are averaged over about 0.1 eV, so beside a steep edge they take in its tail.", "The rest of the states lies in shells that aren't named, such as most elements' outer s, or in no orbital, as between the atoms. Most metals' empty p shells aren't projected on, so their neighbours' counts and shares take in part of that weight.", "The d shell of Yb is wide enough to take in part of the neighbours' states, so its weight in the filled states and at the Fermi level can be too high.", "These states are calculated without spin–orbit coupling, which would split Yb 4f.", "The remaining notes are on the crystal's structure and ground state.", "r²SCAN binds trivalent Yb too weakly, by about 0.6 eV for each Yb atom beyond its usual error, and divalent YbCl₂ by 0.4, in our tests against measurement. It also puts Yb's filled 4f levels too high, which narrows the gap of a compound of divalent Yb or closes it."], "caution": "The crystal's structure or ground state is in some doubt; see the notes after the results.", "values": {"filled_shells": {"Yb 5d": {"electrons_per_atom": 2.0, "centre_eV": -3.66, "lower_mark_eV": -9.5, "upper_mark_eV": -0.5}, "Yb 4f": {"electrons_per_atom": 13.6, "centre_eV": -0.58, "lower_mark_eV": -1.0, "upper_mark_eV": -0.3}, "Pd 4d": {"electrons_per_atom": 9.2, "centre_eV": -3.47, "lower_mark_eV": -5.0, "upper_mark_eV": -1.9}, "Ge 4s": {"electrons_per_atom": 1.3, "centre_eV": -8.92, "lower_mark_eV": -10.2, "upper_mark_eV": -3.7}, "Ge 4p": {"electrons_per_atom": 2.8, "centre_eV": -3.0, "lower_mark_eV": -5.4, "upper_mark_eV": -0.6}}, "states_at_the_fermi_level_per_eV_per_atom": 1.06, "mean_states_per_eV_per_atom_in_ranges_from_the_fermi_level": {"−1.5 to 0 eV": 2.94, "−0.3 to 0 eV": 1.96, "0 to 0.3 eV": 0.66, "0 to 1.5 eV": 0.43}, "shares_at_the_fermi_level_percent": {"Yb 4f": 61, "Ge 4p": 17, "Yb 5d": 10, "Pd 4d": 8, "Ge 4s": 1, "the rest": 3}, "states_at_the_fermi_level_per_eV_per_atom_of_its_element": {"Yb 5d": 0.4, "Yb 4f": 2.37, "Pd 4d": 0.25, "Ge 4s": 0.02, "Ge 4p": 0.51}}, "structure": {"cell": {"a": 4.162, "b": 7.106, "c": 13.782}, "sites": [["Yb", "2a", 0, 0, 0], ["Yb", "4j", 0.5, 0, 0.3752], ["Pd", "8l", 0, 0.3015, 0.3247], ["Ge", "4h", 0, 0.1814, 0.5], ["Ge", "4i", 0, 0, 0.2208]], "relaxed_in": "r²SCAN", "starting_structure": "a calculated one from the Materials Project"}, "ground_state": {"method": "r²SCAN", "program": "our DFT code", "energy_above_hull_meV_per_atom": 7, "magnetic_order": "ferromagnetic", "kind_of_order_is_decided_in_this_method": false}, "repeats": [{"of": "the analysis of the shells", "report": ["Our own script projected VASP's r²SCAN states of our DFT code's structure on free atoms' orbitals, made orthogonal by Löwdin's method, so counts and shares are approximate.", "Filled states per atom, of the shells that this analysis covers, with their centre, and in brackets their mean energies around the 10% and the 90% mark: Yb 5d, 2.0 electrons at −3.61 eV (−9.31 to −0.51); Yb 4f, 13.6 electrons at −0.61 eV (−1.05 to −0.26); Pd 4d, 9.2 electrons at −3.47 eV (−4.97 to −1.88); Ge 4s, 1.2 electrons at −8.95 eV (−10.26 to −3.81); Ge 4p, 2.8 electrons at −3.02 eV (−5.44 to −0.54).", "Energies are from the Fermi level, and states are counted down to −12 eV, or −17 for Yb 5d, Ge 4s and Ge 4p. A shell may have gaps between its marks, and a little weight in a distant band can pull either one far out. The d shell of Yb is wide enough to take in part of its neighbours' states, so its count can be too high."]}, {"of": "the analysis of the Fermi level", "report": ["Our own script projected VASP's r²SCAN states of our DFT code's structure on free atoms' orbitals, made orthogonal by Löwdin's method, so counts and shares are approximate.", "States at the Fermi level, per eV and per atom of each element: Yb 5d 0.401, Yb 4f 2.446, Pd 4d 0.254, Ge 4s 0.021 and Ge 4p 0.522. So the states there are 10% Yb 5d, 61% Yb 4f, 8% Pd 4d, 1% Ge 4s, 17% Ge 4p and 3% in other orbitals. The d shell of Yb is wide enough to take in part of its neighbours' states, so its share can be too high.", "All the states, of both spins, per eV and atom: 1.094 at the Fermi level. Below it they average 1.913 over 0.3 eV and 2.931 over 1.5 eV, and above it 0.662 and 0.427.", "Within 1.5 eV of the Fermi level, and averaged over about 0.1 eV, that density is highest (6.86) at −0.85 eV, and stays above half of that from −0.97 to −0.73 eV. It is lowest (0.22) at +1.30 eV."]}], "notes_on_the_results": {"notes": ["Within 1.5 eV of the Fermi level the density of states, per eV and atom and averaged over about 0.1 eV, is highest (7.08) at −0.35 eV. It stays above half of that from −0.47 to −0.23 eV. Within 1.5 eV of the Fermi level it is lowest (0.22) at +1.30 eV.", "The remaining notes are on the crystal's structure and ground state.", "The magnetic order is undecided, since the lowest states are too close to rank with confidence. DFT often gives a metal weak moments that the real one lacks, so this one's may not be real."]}, "run_times": {"this_property": ["Our DFT code, r²SCAN single point with density of states (11 atoms, 9×9×9 k-mesh, 17×17×17 k-mesh for the density of states, spin-polarised): 6.0 min on 16 vCPUs (AMD EPYC).", "Our DFT code, r²SCAN single point with density of states (11 atoms, 9×9×9 k-mesh, 17×17×17 k-mesh for the density of states, spin-polarised): 9.2 min on 32 vCPUs (AMD EPYC).", "Together these used 6.5 vCPU-hours."]}}